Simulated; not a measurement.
{"formula": "Ni2Sc2O7", "space_group": "Fd-3m", "property": "surface energy and band edges", "of": {"face": "(1 1 0)", "termination": "half a plane of O, with half a plane of NiSc at 0.27 Å, half a plane of O at 0.53 Å and NiScO3 at 1.94 Å beneath it as cut"}, "method": {"name": "r²SCAN+U (U = 2.4 eV on Ni) on a slab, with HSE06 for the band edges that are marked so", "program": "dft", "known_error": "In our tests on ten faces, ionisation energies were on average 0.4 eV off in HSE06 and 0.8 in r²SCAN, and up to 1.1 and 1.7 too low (MgO), and seven faces' affinities 0.3 and 0.4 eV off on average, and up to 0.9 and 1.2; the surface energy is untested. No slab in those tests had a U."}, "notes": ["The slab has no spin, so any moment that Ni would take up at the face is left out.", "The band edges are the crystal's own, and leave out the face's states in the gap.", "The cut isn't flat, but goes round some atoms.", "The cut breaks 12.7 Sc–O (2.05 to 2.29 Å) and 9.5 Ni–O (1.85 Å) bonds per nm², for the two new faces together.", "With a U, the d or f electrons at a face may have several states, and no other was sought.", "The slab is bare and stoichiometric. A learned potential (PET-OMat) chose its cut and starting positions, from which r²SCAN+U relaxed it, with its middle held. A reconstruction may have been missed.", "The remaining notes are on the crystal's structure and ground state.", "In a compound of low-spin Fe, Co or Ni without moments, the gap in r²SCAN+U can be too wide as well as too narrow."], "caution": "Some of these results are doubtful; see the notes after them.", "values": {"surface_energy_J_per_m2": 1.71, "ionisation_energy_eV": 6.8, "electron_affinity_eV": 5.79, "ionisation_energy_hse06_eV": 7.51, "electron_affinity_hse06_eV": 5.52, "gap_at_face_eV": 0.57, "filled_surface_states_above_valence_top_eV": 0.24, "empty_surface_states_below_conduction_bottom_eV": 0.2, "tensile_surface_stress_averaged_over_directions_N_per_m": 1.9, "outer_atoms_move_out_from_slab_middle_A": {"O": -0.11}}, "structure": {"origin_choice": 2, "cell": {"a": 9.452}, "sites": [["Ni", "16c", 0, 0, 0], ["Sc", "16d", 0.5, 0.5, 0.5], ["O", "8b", 0.375, 0.375, 0.375], ["O", "48f", 0.3351, 0.125, 0.125]], "relaxed_in": "r²SCAN+U (U = 2.4 eV on Ni)", "starting_structure": "a guess, made by putting other elements into another crystal's structure, and relaxing or resizing it with learned potentials", "slab": {"atoms": 132, "thickness_A": 20.1, "surface_cell": {"a": 6.68, "b": 9.45, "gamma": 90.0}}}, "ground_state": {"method": "r²SCAN+U", "program": "dft", "energy_above_hull_meV_per_atom": 43, "magnetic_order": "none"}, "notes_on_the_results": {"notes": ["The band edges in HSE06 rest on its gap for the crystal, of 2.00 eV. If this gap lies between the filled and the empty d levels of Ni, HSE06 may overstate it, since in pyrite it sets such levels over 1 eV farther apart than GW does (Zhang and Jiang, 2021, Front. Chem. 9, 747972)."]}, "run_times": {"this_property": ["The learned potential PET-OMat, first guess at the structure, which DFT may not use (22 atoms): 14 s on 4 vCPUs (AMD EPYC).", "The learned potential PET-OMat, screening and relaxations of candidate slabs, 5 runs: from 1.7 min (at most 128 atoms, 1 face) to 11 min (at most 200 atoms, 2 faces) on 16 vCPUs (AMD EPYC), summing to 24 min.", "r²SCAN+U single point, 6 runs: from 12 s (22 atoms, 45 k-points) to 50 s (66 atoms, 9 k-points, cell with vacuum) on 4 vCPUs (AMD EPYC), summing to 3.2 min.", "r²SCAN+U single point, 17 runs: from 17 s (66 atoms, 9 k-points, cell with vacuum) to 17 min (176 atoms, 36 k-points, cell with vacuum) on 16 vCPUs (AMD EPYC), summing to 62 min.", "r²SCAN+U relaxation in a fixed cell, 5 runs (cell with vacuum): from 54 s (66 atoms, 9 k-points, 9 steps) to 4.2 min (110 atoms, 36 k-points, 6 steps) on 16 vCPUs (AMD EPYC), summing to 9.8 min.", "r²SCAN+U single point with band energies, 2 runs (cell with vacuum): 2.9 min (132 atoms, 15 k-points, bands at 14 k-points) and 5.4 min (110 atoms, 81 k-points, bands at 16 k-points) on 16 vCPUs (AMD EPYC).", "r²SCAN+U single point with band energies, 2 runs (22 atoms, bands at 1 k-point): 6 s (3×3×3 k-mesh) and 9 s (4×4×4 k-mesh) on 4 vCPUs (AMD EPYC).", "HSE06 single point, 3 runs: from 19 s (22 atoms, 4×4×4 k-mesh) to 4.1 min (88 atoms, 6 k-points, cell with vacuum) on 16 vCPUs (AMD EPYC), summing to 7.0 min.", "Together these used 30 vCPU-hours.", "These runs were for 6 cuts of its faces together."]}}